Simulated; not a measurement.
{"material": "amorphous Zr₀.₈Si₀.₂O₂ on monolayer WS₂", "family": "amorphous insulators on monolayer channels", "design": {"channel": "WS2", "host": "Zr", "guest": "Si", "share": 0.2, "nitrogen": 0}, "what": "one periodic stack of amorphous Zr₀.₈Si₀.₂O₂ and monolayer WS₂, with two interfaces", "formula": "W12Zr32H8O84S24Si8", "method": "A stack is periodic, with one perfect trigonal prismatic sheet of 12 formula units between the two faces of a film of the insulator. The film was melted and quenched alone by the learned potential PET-MAD, with every mass set to 25 u, and four hydrogens on each face, which extra anions balance (two H₂O in an oxide). Restraints kept it within 21 Å, the anions apart, and each hydrogen on an anion near its face. That potential, with D3's dispersion, laid the sheet on the film and set the stack's height. Then r²SCAN+rVV10 relaxed its atoms for up to about eight steps at Γ, and r²SCAN at one other k-point lined up the sheet and the film's middle by the potentials at their atoms. The insulator's edges are medians over 6 cells of the glass alone, which PET-MAD quenched and r²SCAN relaxed. They are from PBE0 with 1/ε∞ of exact exchange, in one snapshot of PET-MAD's zero-point and 300 K vibrations. The sheet is cut from the 2H crystal, as r²SCAN+rVV10 relaxes that. Its edges are the free sheet's in HSE06, each moved as spin–orbit coupling moves r²SCAN's. The code is our DFT code, but for the crystal, the spin–orbit shifts and the glass's ε∞, which are VASP's.", "check_against_measurements": {"summary": "This method failed its check, against 20 barriers for holes by photoemission on MoS₂ and WS₂ of one or more layers. A change of insulator was 1.31 eV off (root mean square), where 0.5 was allowed and predicting no change gives 1.28. The values were 1.0 eV off, and the worst, one each of TiO₂ and ZnO, 2.5 eV. Three changes of channel on silica were 0.95 eV off, against 0.57. Six conduction edges by internal photoemission were from 0.4 eV too low to 1.4 eV too high. These figures are from before hydrogen was tethered to the anions in the melt. The channel's gap, which the barrier for electrons subtracts, is unchecked, as are the density, the permittivity and the bonds.", "properties": {}}, "caveats": ["The barriers rest on the dipoles of the film's faces, which the potential and the assumed amount of hydrogen set, and the standard errors leave that out. The potential feels no long-range field, and nothing keeps a film unpolarised. So a stack's barriers are for the film's middle, between faces whose own can differ by 2 eV. An insulator that is grown on a sheet may meet it quite differently, and its screening of the sheet's gap isn't included.", "A stack has a gap if r²SCAN gives it over 0.3 eV at its one k-point. The others are averaged in, and the mean is unsound if they are the majority.", "By our own rule, a cell is partly crystallised if its cations' strongest Bragg peak is over half a perfect crystal's. Glassy ones have 0.15 to 0.4 of it, and some lie between.", "The hybrid's gaps of these glasses can miss those of real films by about 2 eV either way. Silica's is 9.9 eV against a measured 8.9 (Afanas'ev and Stesmans, 2000).", "The quick quench leaves defects in some films, such as molecules of water, or silicon with under four anions."], "against_photoemission": "This very pair wasn't compared. In the check's ZrO₂ on monolayer WS₂, the barrier for holes is 0.57 eV below one group's measured value. This design may miss by another amount.", "this_stack": {"electron_barrier_ev": 1.758, "hole_barrier_ev": 2.253, "r2scan_gap_at_one_k_point_ev": 2.453}, "mean_of_all_stacks": {"electron_barrier_ev": 1.439, "hole_barrier_ev": 2.573, "percent_with_a_gap": 100.0}, "partly_crystallised": false, "strongest_bragg_peak_of_the_cations": 0.191, "closest_pair_across_without_hydrogen": {"atoms": "S–O", "angstrom": 2.96}, "hydrogens_on_no_anion": 0, "quench_ps": 13.8, "structure_from_learned_potential": {"lattice_angstrom": [[10.97, 0.0, 0.0], [-5.485, 9.5, 0.0], [0.0, 0.0, 24.372]], "sites_fractional": [["W", 0.1659, 0.6743, 0.0548], ["S", 0.8324, 0.3409, 0.9903], ["S", 0.8329, 0.3421, 0.1189], ["W", 0.3326, 0.0074, 0.0557], ["S", 0.9993, 0.6747, 0.9905], ["S", 0.9981, 0.6732, 0.1185], ["W", 0.1655, 0.174, 0.056], ["S", 0.8331, 0.8406, 0.9907], ["S", 0.8321, 0.8404, 0.1189], ["W", 0.3308, 0.5063, 0.0551], ["S", 0.9995, 0.1739, 0.9912], ["S", 0.9986, 0.1748, 0.1194], ["W", 0.4996, 0.8435, 0.0545], ["S", 0.1658, 0.5072, 0.9908], ["S", 0.165, 0.5076, 0.119], ["W", 0.498, 0.3399, 0.0558], ["S", 0.1666, 0.0086, 0.992], ["S", 0.165, 0.0066, 0.1201], ["W", 0.6659, 0.674, 0.0546], ["S", 0.3319, 0.34, 0.9917], ["S", 0.3319, 0.3418, 0.1199], ["W", 0.8322, 0.0076, 0.0552], ["S", 0.4981, 0.6745, 0.9913], ["S", 0.4978, 0.6758, 0.1173], ["W", 0.6657, 0.1744, 0.0552], ["S", 0.3323, 0.8414, 0.9907], ["S", 0.3324, 0.84, 0.1192], ["W", 0.8319, 0.5071, 0.0543], ["S", 0.4987, 0.1739, 0.9914], ["S", 0.499, 0.1739, 0.1199], ["W", 0.9992, 0.8407, 0.0551], ["S", 0.663, 0.506, 0.9914], ["S", 0.6667, 0.5078, 0.1187], ["W", 0.9987, 0.3406, 0.0549], ["S", 0.6674, 0.0094, 0.9912], ["S", 0.6655, 0.0076, 0.1193], ["Si", 0.179, 0.1928, 0.3008], ["O", 0.2784, 0.0842, 0.6752], ["O", 0.7111, 0.411, 0.7652], ["O", 0.5956, 0.7472, 0.5624], ["Si", 0.532, 0.7501, 0.8553], ["O", 0.7295, 0.2318, 0.8531], ["Zr", 0.6302, 0.049, 0.8175], ["O", 0.8296, 0.5159, 0.3467], ["O", 0.9386, 0.7843, 0.318], ["Zr", 0.1598, 0.1632, 0.5269], ["O", 0.7221, 0.2729, 0.3018], ["Zr", 0.9493, 0.2357, 0.7144], ["O", 0.9891, 0.0338, 0.5754], ["O", 0.3504, 0.0642, 0.2772], ["O", 0.6625, 0.9976, 0.5981], ["Zr", 0.7897, 0.976, 0.5393], ["O", 0.8829, 0.9392, 0.8246], ["O", 0.6478, 0.7202, 0.6989], ["O", 0.9178, 0.0462, 0.6829], ["O", 0.1714, 0.6409, 0.3634], ["Si", 0.6813, 0.3839, 0.3256], ["Zr", 0.5757, 0.8812, 0.3301], ["O", 0.9999, 0.806, 0.6468], ["O", 0.8878, 0.5542, 0.6884], ["O", 0.4842, 0.0512, 0.7717], ["O", 0.6188, 0.6471, 0.2235], ["O", 0.5709, 0.3094, 0.3788], ["O", 0.2528, 0.8059, 0.4572], ["O", 0.3405, 0.2785, 0.4724], ["Zr", 0.8821, 0.2389, 0.3253], ["Si", 0.582, 0.594, 0.554], ["Zr", 0.2002, 0.4515, 0.8257], ["O", 0.7807, 0.2723, 0.6763], ["O", 0.2407, 0.5754, 0.7624], ["O", 0.2354, 0.0331, 0.5519], ["O", 0.6444, 0.1791, 0.4938], ["O", 0.6093, 0.4391, 0.2828], ["O", 0.7624, 0.4452, 0.4702], ["O", 0.4506, 0.4654, 0.5842], ["O", 0.3818, 0.6096, 0.8626], ["O", 0.7365, 0.6103, 0.5706], ["O", 0.5563, 0.8974, 0.8794], ["O", 0.2458, 0.1615, 0.3586], ["Zr", 0.897, 0.6026, 0.6033], ["O", 0.4902, 0.867, 0.688], ["Zr", 0.2467, 0.4401, 0.6102], ["O", 0.8587, 0.1959, 0.5411], ["O", 0.5743, 0.4034, 0.6701], ["Zr", 0.6205, 0.534, 0.7324], ["O", 0.0115, 0.4296, 0.2759], ["Zr", 0.1026, 0.088, 0.8149], ["O", 0.2811, 0.6166, 0.5521], ["O", 0.798, 0.7043, 0.7716], ["O", 0.4124, 0.0924, 0.4449], ["Si", 0.8721, 0.6721, 0.3655], ["O", 0.9948, 0.7121, 0.4152], ["O", 0.988, 0.6641, 0.8095], ["O", 0.0119, 0.7063, 0.5371], ["O", 0.9258, 0.3894, 0.7599], ["Zr", 0.3872, 0.9784, 0.6981], ["Zr", 0.1306, 0.8958, 0.2839], ["O", 0.846, 0.8418, 0.4997], ["O", 0.5892, 0.5622, 0.4876], ["O", 0.8757, 0.2695, 0.4036], ["O", 0.2185, 0.8956, 0.3603], ["O", 0.8442, 0.4137, 0.5781], ["Zr", 0.5186, 0.968, 0.4565], ["Zr", 0.464, 0.8121, 0.6044], ["O", 0.3054, 0.5129, 0.4489], ["Zr", 0.4281, 0.6733, 0.7288], ["O", 0.5789, 0.803, 0.7907], ["Zr", 0.0211, 0.7513, 0.7331], ["O", 0.0875, 0.0505, 0.2663], ["Zr", 0.4602, 0.5018, 0.2855], ["O", 0.0832, 0.3633, 0.659], ["O", 0.6991, 0.9765, 0.471], ["O", 0.2299, 0.2391, 0.6131], ["O", 0.3134, 0.2997, 0.2656], ["O", 0.4098, 0.819, 0.2865], ["O", 0.5368, 0.0233, 0.3719], ["O", 0.2867, 0.1149, 0.8045], ["O", 0.7733, 0.0695, 0.7612], ["O", 0.0875, 0.2506, 0.7745], ["O", 0.4435, 0.5021, 0.7599], ["Si", 0.8114, 0.3981, 0.7189], ["O", 0.4061, 0.4505, 0.3675], ["Zr", 0.2309, 0.8532, 0.5422], ["O", 0.5133, 0.1223, 0.6371], ["Zr", 0.4302, 0.2557, 0.624], ["Zr", 0.2187, 0.6393, 0.2823], ["Zr", 0.8658, 0.329, 0.4787], ["O", 0.4382, 0.9043, 0.5328], ["O", 0.7485, 0.6688, 0.4035], ["O", 0.065, 0.1594, 0.4574], ["Zr", 0.7961, 0.8931, 0.7453], ["O", 0.2853, 0.8321, 0.6183], ["Zr", 0.2223, 0.2996, 0.4119], ["O", 0.135, 0.7443, 0.2438], ["Zr", 0.5464, 0.2956, 0.4746], ["Si", 0.2088, 0.5108, 0.5001], ["O", 0.2158, 0.8167, 0.7305], ["Zr", 0.8739, 0.7396, 0.8503], ["Zr", 0.5252, 0.6259, 0.4118], ["O", 0.0941, 0.2608, 0.3327], ["O", 0.1844, 0.2652, 0.8698], ["O", 0.767, 0.038, 0.3082], ["O", 0.6518, 0.7035, 0.8761], ["Zr", 0.834, 0.6692, 0.4831], ["O", 0.7917, 0.5481, 0.8819], ["Zr", 0.4107, 0.104, 0.3623], ["O", 0.4978, 0.7897, 0.4109], ["O", 0.5781, 0.694, 0.3314], ["O", 0.046, 0.4547, 0.8635], ["O", 0.551, 0.2872, 0.5576], ["Si", 0.1639, 0.7566, 0.4013], ["O", 0.0289, 0.9437, 0.7405], ["O", 0.1686, 0.3622, 0.5334], ["O", 0.0638, 0.496, 0.4799], ["Zr", 0.0757, 0.0168, 0.6493], ["O", 0.3781, 0.6183, 0.6498], ["O", 0.3242, 0.5521, 0.254], ["O", 0.0709, 0.9161, 0.8728], ["Zr", 0.6923, 0.2031, 0.588], ["Zr", 0.8645, 0.4381, 0.8396], ["H", 0.589, 0.6743, 0.1902], ["H", 0.9434, 0.4524, 0.2615], ["H", 0.3652, 0.1477, 0.2573], ["H", 0.6861, 0.6187, 0.2133], ["H", 0.3653, 0.0994, 0.7963], ["H", 0.1527, 0.9089, 0.8814], ["H", 0.24, 0.2723, 0.9017], ["H", 0.6064, 0.6139, 0.8949]]}, "structure_after_r2scan": {"lattice_angstrom": [[10.97, 0.0, 0.0], [-5.485, 9.5, 0.0], [0.0, 0.0, 24.372]], "sites_fractional": [["W", 0.1764, 0.7199, 0.0576], ["S", 0.8435, 0.3855, 0.9928], ["S", 0.843, 0.3872, 0.122], ["W", 0.3428, 0.0529, 0.0579], ["S", 0.0099, 0.7202, 0.9927], ["S", 0.0085, 0.7191, 0.1214], ["W", 0.1759, 0.2198, 0.0585], ["S", 0.8425, 0.8863, 0.9931], ["S", 0.843, 0.8862, 0.1221], ["W", 0.342, 0.5527, 0.0583], ["S", 0.0097, 0.2198, 0.9936], ["S", 0.0089, 0.2197, 0.1227], ["W", 0.5096, 0.8878, 0.0575], ["S", 0.1765, 0.5529, 0.9934], ["S", 0.1756, 0.5536, 0.1226], ["W", 0.5087, 0.3855, 0.058], ["S", 0.1767, 0.0544, 0.9937], ["S", 0.1759, 0.0521, 0.1225], ["W", 0.6761, 0.7193, 0.0577], ["S", 0.3422, 0.3864, 0.9939], ["S", 0.3431, 0.3867, 0.1228], ["W", 0.8427, 0.0533, 0.0579], ["S", 0.5086, 0.7194, 0.994], ["S", 0.5093, 0.7214, 0.1217], ["W", 0.6765, 0.2199, 0.0577], ["S", 0.3428, 0.8868, 0.993], ["S", 0.3425, 0.8863, 0.1223], ["W", 0.843, 0.5525, 0.0567], ["S", 0.5093, 0.2194, 0.9933], ["S", 0.5095, 0.2193, 0.1224], ["W", 0.0095, 0.8865, 0.0574], ["S", 0.6741, 0.5519, 0.9935], ["S", 0.6777, 0.5518, 0.1212], ["W", 0.0097, 0.3865, 0.0579], ["S", 0.6768, 0.054, 0.9933], ["S", 0.6762, 0.0535, 0.1223], ["Si", 0.1731, 0.1782, 0.299], ["O", 0.2755, 0.0712, 0.6739], ["O", 0.7105, 0.4003, 0.7646], ["O", 0.5904, 0.7321, 0.5611], ["Si", 0.5357, 0.7405, 0.856], ["O", 0.7342, 0.2237, 0.8523], ["Zr", 0.6336, 0.0389, 0.8182], ["O", 0.8234, 0.4994, 0.3454], ["O", 0.928, 0.7666, 0.3155], ["Zr", 0.1551, 0.1502, 0.5255], ["O", 0.7138, 0.2565, 0.2999], ["Zr", 0.9487, 0.223, 0.7142], ["O", 0.9843, 0.0202, 0.574], ["O", 0.3441, 0.0468, 0.2765], ["O", 0.6568, 0.9831, 0.5965], ["Zr", 0.7844, 0.9607, 0.5379], ["O", 0.8844, 0.9287, 0.8234], ["O", 0.6455, 0.7084, 0.6987], ["O", 0.9167, 0.0338, 0.6821], ["O", 0.1624, 0.6234, 0.3618], ["Si", 0.6746, 0.3689, 0.3238], ["Zr", 0.5687, 0.8656, 0.3295], ["O", 0.9953, 0.7918, 0.6455], ["O", 0.8861, 0.5402, 0.6872], ["O", 0.4851, 0.0378, 0.7723], ["O", 0.6195, 0.6524, 0.2255], ["O", 0.5633, 0.2941, 0.3767], ["O", 0.2454, 0.7894, 0.4557], ["O", 0.334, 0.2629, 0.47], ["Zr", 0.8751, 0.2238, 0.3232], ["Si", 0.5771, 0.5791, 0.5526], ["Zr", 0.2065, 0.4406, 0.8253], ["O", 0.7782, 0.259, 0.6757], ["O", 0.241, 0.563, 0.7619], ["O", 0.2293, 0.0188, 0.552], ["O", 0.6396, 0.1653, 0.4918], ["O", 0.605, 0.4282, 0.2816], ["O", 0.7561, 0.4303, 0.4687], ["O", 0.4459, 0.4501, 0.5828], ["O", 0.3854, 0.6001, 0.8635], ["O", 0.7309, 0.594, 0.5689], ["O", 0.5627, 0.8889, 0.8802], ["O", 0.2397, 0.1472, 0.3569], ["Zr", 0.8917, 0.5883, 0.6024], ["O", 0.4867, 0.855, 0.6869], ["Zr", 0.2436, 0.4275, 0.6095], ["O", 0.8542, 0.1818, 0.5396], ["O", 0.5684, 0.3909, 0.6699], ["Zr", 0.6189, 0.5218, 0.7324], ["O", 0.0051, 0.4128, 0.2732], ["Zr", 0.1026, 0.0756, 0.8136], ["O", 0.277, 0.6021, 0.5513], ["O", 0.7982, 0.6928, 0.7706], ["O", 0.406, 0.0767, 0.444], ["Si", 0.8642, 0.6555, 0.3638], ["O", 0.9877, 0.6971, 0.4133], ["O", 0.9898, 0.6544, 0.8078], ["O", 0.006, 0.6912, 0.5359], ["O", 0.9251, 0.3775, 0.7589], ["Zr", 0.3873, 0.969, 0.6989], ["Zr", 0.1233, 0.88, 0.2829], ["O", 0.8396, 0.8254, 0.4983], ["O", 0.5829, 0.5458, 0.4863], ["O", 0.8703, 0.2556, 0.4016], ["O", 0.2106, 0.8798, 0.3592], ["O", 0.8377, 0.399, 0.5764], ["Zr", 0.5151, 0.9544, 0.4555], ["Zr", 0.4589, 0.7981, 0.6032], ["O", 0.3002, 0.498, 0.4478], ["Zr", 0.428, 0.6636, 0.7281], ["O", 0.5789, 0.7917, 0.791], ["Zr", 0.0204, 0.739, 0.7311], ["O", 0.0807, 0.0348, 0.265], ["Zr", 0.4546, 0.4877, 0.2833], ["O", 0.0804, 0.3512, 0.6581], ["O", 0.6959, 0.9637, 0.4697], ["O", 0.2251, 0.2248, 0.6119], ["O", 0.3072, 0.2853, 0.2636], ["O", 0.4017, 0.8009, 0.2862], ["O", 0.5305, 0.0081, 0.3709], ["O", 0.2875, 0.1027, 0.803], ["O", 0.7734, 0.0572, 0.7607], ["O", 0.0888, 0.2393, 0.7734], ["O", 0.4438, 0.4926, 0.7615], ["Si", 0.8095, 0.3848, 0.7184], ["O", 0.3971, 0.4366, 0.3647], ["Zr", 0.2256, 0.8393, 0.5409], ["O", 0.5108, 0.1103, 0.637], ["Zr", 0.4261, 0.2425, 0.623], ["Zr", 0.2103, 0.6212, 0.2804], ["Zr", 0.8604, 0.3139, 0.4772], ["O", 0.4328, 0.8894, 0.5313], ["O", 0.7408, 0.6511, 0.4021], ["O", 0.0588, 0.1461, 0.4564], ["Zr", 0.7956, 0.8813, 0.7442], ["O", 0.2803, 0.8177, 0.6165], ["Zr", 0.2144, 0.2848, 0.4099], ["O", 0.1276, 0.7279, 0.2433], ["Zr", 0.5408, 0.2816, 0.4736], ["Si", 0.2041, 0.4964, 0.4991], ["O", 0.2151, 0.8035, 0.7288], ["Zr", 0.8765, 0.729, 0.8492], ["Zr", 0.5188, 0.6095, 0.4104], ["O", 0.0876, 0.2453, 0.3312], ["O", 0.188, 0.2527, 0.8688], ["O", 0.7607, 0.0215, 0.3071], ["O", 0.6566, 0.6956, 0.8766], ["Zr", 0.8297, 0.6537, 0.4818], ["O", 0.7986, 0.5399, 0.8821], ["Zr", 0.4035, 0.088, 0.3618], ["O", 0.4932, 0.7747, 0.4102], ["O", 0.5721, 0.6788, 0.3306], ["O", 0.0507, 0.4432, 0.8623], ["O", 0.5451, 0.271, 0.5563], ["Si", 0.1566, 0.74, 0.3998], ["O", 0.0289, 0.9314, 0.7393], ["O", 0.1649, 0.3484, 0.5326], ["O", 0.0586, 0.4808, 0.479], ["Zr", 0.0735, 0.0036, 0.6474], ["O", 0.3766, 0.6049, 0.6494], ["O", 0.3186, 0.5374, 0.2514], ["O", 0.0732, 0.9051, 0.8719], ["Zr", 0.6886, 0.1892, 0.5871], ["Zr", 0.8699, 0.4293, 0.8392], ["H", 0.6044, 0.7218, 0.2069], ["H", 0.9378, 0.4348, 0.2571], ["H", 0.3623, 0.1295, 0.2554], ["H", 0.7153, 0.6966, 0.2391], ["H", 0.3644, 0.0831, 0.7979], ["H", 0.1548, 0.8961, 0.8789], ["H", 0.248, 0.2599, 0.899], ["H", 0.6134, 0.6073, 0.8966]]}, "definitions": "The barrier for holes is the channel's valence edge less the insulator's, and that for electrons is the insulator's conduction edge less the channel's. By our own rule, the glass's valence edge passes over one filled level for every 20 anions, which in oxides usually puts it 0.2 to 0.7 eV under the highest, and with nitrogen can put it further. Its conduction edge passes over up to as many empty levels that are spread over fewer than ten atoms.", "run_times": ["r²SCAN and HSE06 on the channel in our DFT code, 2 runs (3 to 12 atoms): 22 to 28 s each on 16 vCPUs (AMD EPYC, Intel Xeon).", "melt, quench and vibrations of the glass with PET-MAD, 6 runs (105 atoms): 1,976 to 2,163 s each on 4 vCPUs (AMD EPYC).", "r²SCAN relaxation of the glass in our DFT code, 6 runs (105 atoms): 172 to 545 s each on 16 vCPUs (AMD EPYC, Intel Xeon).", "levels of the glass in our DFT code, once with HSE06 and twice with dielectric-dependent PBE0, 6 runs (105 atoms): 219 to 463 s each on 16 vCPUs (AMD EPYC, Intel Xeon).", "melt and quench of the film with PET-MAD, 16 runs (132 atoms): 818 to 2,270 s each on 4 vCPUs (AMD EPYC, Intel Xeon).", "relaxation of the sheet on the film with PET-MAD and D3, 16 runs (168 atoms): 542 to 811 s each on 4 vCPUs (AMD EPYC).", "r²SCAN+rVV10 relaxation of the stack in our DFT code, 16 runs (168 atoms): 67 to 172 s each on 16 vCPUs (AMD EPYC, Intel Xeon)."]}